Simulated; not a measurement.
{"formula": "Li2PtAl", "space_group": "F-43m", "property": "optical response and colour of a metal", "method": {"name": "r²SCAN", "program": "dft", "known_error": "In our tests on 21 metals, its reflectance near 633 nm missed the measured one by 4 percentage points in the median, but by 19 to 28 in copper, TiN and AuAl₂, and in an earlier test by 38 in VN."}, "notes": ["The spectrum is that of independent particles, without local fields or spin–orbit coupling. The free electrons' damping isn't calculated, but taken as 0.1 eV. The transitions between bands are smeared by 0.1 eV, and their lifetimes, which would smooth peaks and dips, are left out.", "A reflectance is a flat surface's at normal incidence, and the colour is that of its mirror reflection in daylight. They and ε are means over polarisations. The film is free-standing and has that mean ε, and the sunlight is AM1.5G. The sphere is far smaller than the wavelength, and a value for a range is a mean over photon energy.", "The lowest plasmon is taken as the first energy at which ε₁ rises through zero with an ε₂ under 2, or under 5 if that zero is sharp. The strongest peak of energy loss can lie far higher."], "structure": {"cell": {"a": 6.012}, "sites": [["Li", "4a", 0, 0, 0], ["Li", "4c", 0.25, 0.25, 0.25], ["Pt", "4b", 0.5, 0.5, 0.5], ["Al", "4d", 0.75, 0.75, 0.75]], "relaxed_in": "r²SCAN", "starting_structure": "a measured one from the Crystallography Open Database"}, "values": {"unscreened_plasma_energy_of_free_electrons_eV": 7.56, "lowest_plasmon_eV": 7.74, "interband_onset_eV": null, "reflectance_percent": {"450 nm": 69, "550 nm": 76, "633 nm": 84, "650 nm": 85}, "permittivity_at_633_nm": {"ε1": -15, "ε2": 6.2}, "interband_ε2": {"0.5 eV": 17, "0.75 eV": 22, "1 eV": 39, "1.25 eV": 23, "1.5 eV": 15, "2 eV": 5.6, "3 eV": 3.4, "5 eV": 5.0}, "plasmonic_quality_−ε1/ε2_at_633_nm": 2.5, "colour_CIELAB": {"L*": 90, "a*": 1, "b*": 7, "C*": 7}, "sunlight_absorbed_by_an_opaque_piece_percent": 20, "daylight_through_a_10_nm_film_percent": 42, "absorption_of_a_small_sphere_in_water_um2_per_um3": {"400 to 700 nm": 35, "700 to 1350 nm": 2.1}, "mean_interband_ε2_from_800_to_2500_nm": 24}, "ground_state": {"method": "r²SCAN", "program": "dft", "energy_above_hull_meV_per_atom": 0, "magnetic_order": "none"}, "notes_on_the_results": {"notes": ["The mean ε₁ first rises through zero at 4.55 eV, but with an ε₂ of 3.7 that is too damped to count as a plasmon. With such a loss a zero counts only if its width is under a fifth of its energy, and this one's width is 2.48 eV. The lowest zero that is sharp, or has little loss, is the plasmon at 7.74 eV.", "Up to 8 eV, the mean ε₂ of the transitions between bands has local peaks of 39 at 1.0 eV, 5.1 at 3.5 eV and 6.0 at 5.4 eV. It is already over 1 at 0.3 eV, the lowest energy that is looked at, so no onset is given. A clear window, in which it stays under 1 just above the plasmon, is looked for only where the plasmon lies under 5 eV.", "Between 0.5 and 5 eV, a small sphere of it in water absorbs with its most prominent peak at 2.96 eV, where its cross-section for each volume is 90 μm² per μm³ and ε is −3.7 + 3.5i. The sphere's plasmon needs ε₁ near −3.5 and a small ε₂."]}, "run_times": {"this_property": ["r²SCAN single point with independent-particle optics (4 atoms, 10×10×10 k-mesh, 23 empty bands): 19 s on 4 vCPUs (AMD EPYC)."]}}